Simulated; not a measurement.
{"formula": "In2ThSnTe4", "space_group": "P2/m", "property": "spin–orbit splittings at the band edges", "method": {"name": "r²SCAN with spin–orbit coupling", "program": "dft", "known_error": "In our tests on 11 semiconductors with no atom heavier than tellurium, r²SCAN's split-off energies were typically 5% under the measured ones (in Carrier and Wei, arXiv:cond-mat/0403409), while its gaps are usually too narrow, and its spin splittings have had only one test against measurement (Sakano et al., arXiv:1205.3005)."}, "notes": ["The bands, and so the gap, were made self-consistent with spin–orbit coupling, with no atom moved.", "The crystal has an inversion, which with time reversal keeps every level twofold, so no band's spins are split.", "Coordinates of k are in the reciprocal axes of the conventional cell."], "caution": "The crystal's structure or ground state is in some doubt; see the notes after the results.", "values": {"r²SCAN_gap_without_the_coupling_eV": 0.47, "r²SCAN_gap_with_the_coupling_eV": 0.46, "valence_top_at": "zone-boundary point k = (0.5, 0, −0.5)", "conduction_bottom_at": "near k = (0.13, 0, −0.17)", "valence_spin_splitting_meV": 0, "valence_spin_splitting_coefficient_α_eV_Å": 0, "conduction_spin_splitting_meV": 0, "conduction_spin_splitting_coefficient_α_eV_Å": 0}, "structure": {"cell": {"a": 7.862, "b": 4.513, "c": 8.245, "beta": 107.96}, "sites": [["In", "1a", 0, 0, 0], ["In", "1e", 0.5, 0.5, 0], ["Th", "1f", 0, 0.5, 0.5], ["Sn", "1g", 0.5, 0, 0.5], ["Te", "2m", 0.2379, 0, 0.7283], ["Te", "2n", 0.2496, 0.5, 0.2717]], "relaxed_in": "r²SCAN+rVV10", "starting_structure": "a calculated one from the Alexandria database"}, "ground_state": {"method": "r²SCAN+rVV10", "program": "dft", "energy_above_hull_meV_per_atom": 94, "magnetic_order": "none"}, "notes_on_the_results": {"notes": ["Without the coupling, neither edge is a threefold level that lies clear of the other bands, so no split-off energy is given.", "The remaining notes are on the crystal's structure and ground state.", "In r²SCAN+rVV10, a gap as narrow as this crystal's is often half the real one, or less."]}, "run_times": {"this_property": ["r²SCAN single point, 2 runs (8 atoms): 12 s (32 k-points) and 21 s (140 k-points) on 4 vCPUs (Intel Xeon).", "r²SCAN single point with band energies (8 atoms, 80 k-points, bands at 138 k-points): 17 s on 16 vCPUs (Intel Xeon).", "r²SCAN single point with band energies (8 atoms, 80 k-points, bands at 16 k-points): 25 s on 4 vCPUs (Intel Xeon).", "r²SCAN+SOC single point with band energies (8 atoms, 54 k-points, with a search for the band edges over many further k-points): 25 s on 16 vCPUs (Intel Xeon).", "Together these used 15 vCPU-minutes."]}}